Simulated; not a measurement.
{"formula": "VFeBeGa", "space_group": "F-43m", "property": "Mössbauer parameters", "of": {"nucleus": "57Fe"}, "method": {"name": "r²SCAN", "program": "dft", "known_error": ""}, "notes": ["The parameters are for atoms at rest. Velocities are for the γ ray of 14.41 keV. The splitting has the sign of eQVzz, for the excited level's tabulated quadrupole moment Q of +160 mb (Stone, IAEA, INDC(NDS)-0833, 2021).", "The isomer shift is against α-iron, at room temperature, from the density at the nucleus by a straight line that is fitted to the measured shifts of 37 sites. A negative field opposes the moment. The field's orbital and dipolar parts are left out. It isn't given as a value for a metal that is under two thirds Fe or has a platinum metal, since in our tests it was 8 to 20 T too small in FeNi, FePt and FeRh, so a small one can even have the wrong sign.", "The gradients are those of the magnetic state, whose order, uneven filling of the orbitals or slight distortion can give a site a gradient or an asymmetry that the structure's symmetry forbids.", "The remaining notes are on the crystal's structure and ground state.", "r²SCAN puts the magnetic metals Cr, Fe and Co too low in energy beside many of their compounds, so one that has been made can seem unstable, most of all where that element is among its competing phases.", "r²SCAN can give a metal moments that are too large, or that the real one lacks, and can choose the wrong order."], "caution": "The crystal's structure or ground state is in some doubt; see the notes after the results.", "values": {"sites": {"Fe": {"isomer_shift_mm_per_s": -0.05, "quadrupole_splitting_mm_per_s": -0.02, "Vzz_1e21_V_per_m2": -0.13, "asymmetry": 0, "Vzz_axis": "along ⟨111⟩ (along its bonds to Ga and V)", "contact_hyperfine_field_T": null}}}, "structure": {"cell": {"a": 5.647}, "sites": [["V", "4a", 0, 0, 0], ["Fe", "4c", 0.25, 0.25, 0.25], ["Be", "4d", 0.75, 0.75, 0.75], ["Ga", "4b", 0.5, 0.5, 0.5]], "relaxed_in": "r²SCAN", "starting_structure": "a calculated one from the Open Quantum Materials Database"}, "ground_state": {"method": "r²SCAN", "program": "dft", "energy_above_hull_meV_per_atom": 129, "magnetic_order": "antiferromagnetic"}, "notes_on_the_results": {"notes": ["At Fe the calculation gives a contact hyperfine field of zero.", "By Löwdin's projections, Fe's d orbitals hold 6.95 electrons, and dxy + dx²−y² − (dxz + dyz)/2 − dz² is −0.01, with z along the axis of Vzz. These counts move charge from anions to cations, so they compare only between sites with like neighbours, and to about 0.03 electron. A positive imbalance makes Vzz more positive, but uneven p orbitals, which aren't counted, often outweigh it.", "The structure's symmetry would allow no gradient at Fe, but the magnetic order, or a distortion too slight to be shown, breaks that symmetry.", "The remaining notes are on the crystal's structure and ground state.", "In its magnetic order, a distortion strains the crystal by up to 0.3% and shifts atoms by up to 0.01 Å, which is averaged out in the structure that is given."]}, "run_times": {"this_property": ["r²SCAN single point with electric field gradients, 2 runs (8 atoms, spin-polarised): 50 s (2,048 k-points) and 1.7 min (5,324 k-points) on 16 vCPUs (Intel Xeon).", "r²SCAN single point (8 atoms, 2,916 k-points, spin-polarised): 87 s on 16 vCPUs (Intel Xeon).", "Together these used 64 vCPU-minutes."]}}